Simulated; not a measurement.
{"formula": "Zr2Ni7", "space_group": "C2/m", "property": "phonon-limited electrical resistivity", "method": {"name": "Harmonic phonons and their coupling to the electrons by linear response in r²SCAN, without spin–orbit coupling, and then the Boltzmann equation, whose result our own script scales to the converged plasma energy", "program": "dft", "known_error": "In our tests it gave 0.35 to 1.6 times the measured resistivities of 37 compounds, and typically 0.85 times."}, "notes": ["Its metals are perfectly ordered here, and a real alloy of them may not be. The resistivity is the ordered model's. Scattering by disorder is left out, and can far outweigh the phonons', so the disordered alloy's may be many times higher.", "The mesh of phonons stands for a supercell 12 Å wide. The electrons' smearing of 0.4 eV, with which the phonons were calculated, can hide a weak charge-density wave. For the sums over the Fermi surface, the phonons and their coupling were interpolated onto a much denser mesh.", "The resistivity that is given without an axis is the inverse of the conductivity's mean over directions, the mean free path is a mean too, and the plasma energy a root mean square.", "The wire is a square one along the best of three directions at right angles, whose walls scatter every electron diffusely. Wires in other directions may differ: in our two tests on cubic metals, they gave up to 7% more in NiAl, and about twice as much in ReO₃.", "The mean free path isn't scaled to the converged plasma energy, and its convergence with the mesh for the Fermi surface wasn't checked. With an eighth of the points on the mesh for the Fermi surface, the resistivity comes out within 1%, and the wire's differs by under 1%. The full mesh's density of states is within 3% of the converged one. The phonons' own mesh wasn't refined. At q = (0, 0, 0.5), q = (0, 1, 0.5), q = (0.5, 0.5, 0) and q = (0.5, 0.5, −0.5) in the reciprocal axes of the cell that is given, where a distortion would double the primitive cell, the phonons are merely interpolated, so an instability there could be missed.", "In our tests on 20 superconductors, λ in r²SCAN was typically 1.5 times the value inferred from experiment."], "caution": "Some of these results are doubtful; see the notes after them.", "values": {"resistivity_300K_microohm_cm": 24, "principal_resistivity_300K_microohm_cm": [20, 26, 28], "directions_of_principal_resistivity": ["at 2° to c", "at 15° to a", "along b"], "resistivity_rise_300K_percent_per_K": 0.37, "resistivity_77K_microohm_cm": 3.3, "resistivity_of_8nm_wire_along_best_of_three_axes_300K_microohm_cm": 31, "current_weighted_mean_free_path_300K_nm": 6.1, "drude_lifetime_300K_fs": 19, "electronic_thermal_conductivity_by_wiedemann_franz_300K_W_per_m_K": 30, "plasma_energy_eV": 3.3, "principal_plasma_energy_eV": [3.1, 3.2, 3.5], "directions_of_principal_plasma_energy": ["along b", "at 13° to a", "at 3° to c"], "root_mean_square_fermi_speed_1e6_m_per_s": 0.27, "states_of_both_spins_at_fermi_level_per_eV_per_atom": 0.71, "electron_phonon_coupling_lambda": 0.22, "transport_electron_phonon_coupling": 0.23, "phonon_energy_below_which_half_of_the_transport_coupling_lies_meV": 19, "phonon_energy_below_which_half_of_the_resistivity_at_77K_lies_meV": 17}, "structure": {"cell": {"a": 4.648, "b": 8.157, "c": 6.241, "beta": 106.03}, "sites": [["Zr", "4i", 0.3917, 0, 0.7277], ["Ni", "2a", 0, 0, 0], ["Ni", "4e", 0.25, 0.25, 0], ["Ni", "8j", 0.1269, 0.1663, 0.3434]], "relaxed_in": "r²SCAN", "starting_structure": "a calculated one from the Materials Project"}, "ground_state": {"method": "r²SCAN", "program": "dft", "energy_above_hull_meV_per_atom": 0, "magnetic_order": "none"}, "notes_on_the_results": {"notes": ["The density of states is averaged over much less than 0.1 eV, and a mean over that range differs from it.", "In μΩ cm, the resistivity is 1207 times the transport coupling, λ_tr, over the square of the plasma energy in eV, times 0.94 for how fully 300 K excites the phonons, and times 1.00 for the rest: the current favours the states that scatter least, and the bands change within kT of the Fermi level. The rise with temperature and the value at 77 K are by Ziman's formula, which at 77 K lay 10 to 80% above the full Boltzmann equation in our tests."]}, "run_times": {"this_property": ["r²SCAN single point (9 atoms, 80 k-points): 7 s on 4 vCPUs (AMD EPYC).", "r²SCAN single point (9 atoms, 756 k-points): 7 s on 16 vCPUs (AMD EPYC).", "r²SCAN relaxation (9 atoms, 384 k-points, 3 steps): 13 s on 16 vCPUs (AMD EPYC).", "r²SCAN DFPT electron–phonon coupling with its ground state, Boltzmann resistivity and Eliashberg equations (9 atoms, 324 k-points, 12-point q-mesh, 6,144-point fine k- and q-mesh): 2.1 h on 60 vCPUs (Intel Xeon).", "Together these used 127 vCPU-hours."]}}